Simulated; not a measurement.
{"formula": "TlFe2PdBr8", "space_group": "Cm", "property": "orbital make-up of the electronic states", "method": {"name": "r²SCAN+U+rVV10 (U = 2.5 eV on Fe), with Löwdin's projections of the states", "program": "our DFT code", "known_error": "In our tests on eleven compounds of Cr to Ni, VASP's U, which acts on other orbitals than our DFT code's, gave the d states 1 to 9 points more of the valence edge, in one made the lowest empty state another band's, and moved the d states' centre up by up to 0.4 eV and the anion's p down by up to 0.6 in the five where those were compared, while another choice of orbitals often changes a share by 10 to 60% of itself."}, "notes": ["Our DFT code projects the states on free atoms' orbitals, made orthogonal by Löwdin's method, and our own script averages over energy, so counts and shares are approximate.", "A shell's centre is the mean energy of the middle 80% of its filled states, over all its element's atoms, and its marks are the means around their 10% and 90% points. Its count includes its share of the bonds, so a formally empty shell has one too.", "Energies are from the valence-band top, and states are counted down to −12 eV, or −17 for Tl 6s, Tl 6p and Br 4p. A shell may have gaps between its marks, so its centre is a mean and needn't be a level. Weight in a distant band can pull a mark far out, and the centre too.", "The U lowers the filled states of the shell that it acts on and raises the empty ones, so these figures depend on its size.", "The shares of the highest filled and the lowest empty state are means over any states that are degenerate with them. Those within 0.3 eV can differ, since a flatter band nearby can outweigh that state.", "The rest of the states lies in shells that aren't named, such as most elements' outer s, or in no orbital, as between the atoms. Most metals' empty p shells aren't projected on, so their neighbours' counts and shares take in part of that weight.", "These states are calculated without spin–orbit coupling, which would split Br 4p and Tl 6p.", "The remaining notes are on the crystal's structure and ground state.", "r²SCAN+U+rVV10 can choose the wrong magnetic order, or give one to a crystal that really has none.", "With a U, an order of the d orbitals can distort a crystal far more than it really does."], "caution": "The crystal's structure or ground state is in some doubt; see the notes after the results.", "values": {"filled_shells": {"Tl 6s": {"electrons_per_atom": 2.0, "centre_eV": -3.95, "lower_mark_eV": -5.2, "upper_mark_eV": -1.0}, "Tl 6p": {"electrons_per_atom": 0.8, "centre_eV": null, "lower_mark_eV": null, "upper_mark_eV": -1.3}, "Fe 3d": {"electrons_per_atom": 6.1, "centre_eV": -4.94, "lower_mark_eV": -7.0, "upper_mark_eV": -1.2}, "Pd 4d": {"electrons_per_atom": 8.8, "centre_eV": -2.72, "lower_mark_eV": -4.6, "upper_mark_eV": -0.9}, "Br 4p": {"electrons_per_atom": 5.4, "centre_eV": -2.51, "lower_mark_eV": -4.6, "upper_mark_eV": -1.0}}, "shares_within_0.3_eV_of_the_valence_band_top_percent": {"Br 4p": 48, "Fe 3d": 33, "Pd 4d": 16, "the rest": 2}, "shares_within_0.3_eV_of_the_conduction_band_bottom_percent": {"Fe 3d": 33, "Br 4p": 32, "Pd 4d": 29, "Tl 6p": 1, "the rest": 5}, "shares_of_the_highest_filled_state_percent": {"Br 4p": 51, "Fe 3d": 32, "Pd 4d": 15, "the rest": 2}, "shares_of_the_lowest_empty_state_percent": {"Pd 4d": 52, "Br 4p": 39, "Tl 6p": 2, "Fe 3d": 1, "the rest": 6}, "other_spins_edge_below_the_valence_band_top_eV": 0.51, "other_spins_edge_above_the_conduction_band_bottom_eV": 0.18, "top_and_bottom_have_opposite_spins": true}, "structure": {"cell": {"a": 10.63, "b": 7.424, "c": 9.281, "beta": 98.05}, "sites": [["Tl", "2a", 0, 0, 0], ["Fe", "2a", 0.3513, 0, 0.7277], ["Fe", "2a", 0.5893, 0, 0.3005], ["Pd", "2a", 0.9798, 0, 0.5137], ["Br", "2a", 0.2198, 0, 0.4924], ["Br", "2a", 0.2971, 0, 0.9695], ["Br", "2a", 0.6694, 0, 0.0797], ["Br", "2a", 0.7343, 0, 0.5174], ["Br", "4b", 0.0088, 0.2472, 0.7177], ["Br", "4b", 0.4506, 0.2519, 0.3052]], "relaxed_in": "r²SCAN+U+rVV10 (U = 2.5 eV on Fe)", "starting_structure": "a calculated one from the Alexandria database"}, "ground_state": {"method": "r²SCAN+U+rVV10", "program": "our DFT code", "energy_above_hull_meV_per_atom": 98, "magnetic_order": "ferrimagnetic"}, "notes_on_the_results": {"notes": ["Part of Tl 6p lies far down, among the s bands, which pull its lower mark down to −14.9 eV, and can pull its centre too, which comes out at −4.75 eV, so neither is given as a value.", "The remaining notes are on the crystal's structure and ground state.", "The crystal's relaxation began in space group C2/m with 12 atoms in the primitive cell, and didn't keep that symmetry.", "The electrons with a U may settle in several states, and this is the lowest that a search found in this cell.", "The crystal has moments on Pd, which has no U, and in our tests on such compounds the gap in r²SCAN+U+rVV10 was typically a third of HSE06's."]}, "run_times": {"this_property": ["Our DFT code, r²SCAN+U+rVV10 single point with density of states (12 atoms, 100 k-points, 486-point k-mesh for the density of states, spin-polarised): 5.2 min on 16 vCPUs (Intel Xeon)."]}}